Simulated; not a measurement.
{"formula": "SrCa2Mg", "space_group": "P4mm", "property": "optical response and colour of a metal", "method": {"name": "r²SCAN", "program": "dft", "known_error": "In our tests on 21 metals, its reflectance near 633 nm missed the measured one by 4 percentage points in the median, but by 19 to 28 in copper, TiN and AuAl₂, and in an earlier test by 38 in VN."}, "notes": ["The spectrum is that of independent particles, without local fields or spin–orbit coupling. The free electrons' damping isn't calculated, but taken as 0.1 eV. The transitions between bands are smeared by 0.1 eV, and their lifetimes, which would smooth peaks and dips, are left out.", "A reflectance is a flat surface's at normal incidence, and the colour is that of its mirror reflection in daylight. They and ε are means over polarisations. The film is free-standing and has that mean ε, and the sunlight is AM1.5G. The sphere is far smaller than the wavelength, and a value for a range is a mean over photon energy. The dip is the lowest clear local minimum from 390 to 750 nm, and its place is only rough.", "The lowest plasmon is taken as the first energy at which ε₁ rises through zero with an ε₂ under 2, or under 5 if that zero is sharp. The strongest peak of energy loss can lie far higher. Over 8 eV ε₁ often grazes zero, so the plasmon can be many eV wide, and another zero could have counted. Its energy hasn't been tested against measurement."], "structure": {"cell": {"a": 4.092, "c": 9.642}, "sites": [["Sr", "1a", 0, 0, 0], ["Ca", "1a", 0, 0, 0.4193], ["Ca", "1b", 0.5, 0.5, 0.6918], ["Mg", "1b", 0.5, 0.5, 0.2291]], "relaxed_in": "r²SCAN", "starting_structure": "a calculated one from the Alexandria database"}, "values": {"unscreened_plasma_energy_of_free_electrons_eV": 4.04, "polarisation_of_plasmon_and_onset": "none, as they are those of the mean ε", "lowest_plasmon_eV": 8.67, "interband_onset_eV": null, "reflectance_percent": {"450 nm": 52, "550 nm": 62, "633 nm": 70, "650 nm": 71}, "permittivity_at_633_nm": {"ε1": -7.0, "ε2": 4.6}, "dip_in_reflectance": {"wavelength_nm": 390, "reflectance_percent": 49}, "interband_ε2": {"0.5 eV": 44, "0.75 eV": 41, "1 eV": 18, "1.25 eV": 10, "1.5 eV": 6.1, "2 eV": 4.3, "3 eV": 3.5, "5 eV": 2.3}, "plasmonic_quality_−ε1/ε2_at_633_nm": 1.5, "colour_CIELAB": {"L*": 83, "a*": 4, "b*": 9, "C*": 10}, "sunlight_absorbed_by_an_opaque_piece_percent": 28, "daylight_through_a_10_nm_film_percent": 60, "width_of_hyperbolic_range_eV": 0.0, "absorption_of_a_small_sphere_in_water_um2_per_um3": {"400 to 700 nm": 58, "700 to 1350 nm": 6.0}, "mean_interband_ε2_from_800_to_2500_nm": 22}, "ground_state": {"method": "r²SCAN", "program": "dft", "energy_above_hull_meV_per_atom": 32, "magnetic_order": "none"}, "notes_on_the_results": {"notes": ["The free electrons' plasma energy is 4.04 eV (4.0 across c and 4.1 along c). With the transitions between bands, the lowest plasmon lies at 8.67 eV, where the mean ε₁ rises through zero and ε₂, with the free electrons' part, is 0.25. By axis, the lowest plasmons are: none under 8 eV across c and 4.92 eV along c.", "Up to 8 eV, the mean ε₂ of the transitions between bands has a local peak of 2.8 at 5.4 eV. It is already over 1 at 0.3 eV, the lowest energy that is looked at, so no onset is given. A clear window, in which it stays under 1 just above the plasmon, is looked for only where the plasmon lies under 5 eV.", "At 633 nm, depending on the polarisation, it reflects 71% across c and 66% along c, a contrast of 5 points.", "Between 0.5 and 5 eV, a small sphere of it in water absorbs with its most prominent peak at 3.76 eV, where its cross-section for each volume is 138 μm² per μm³ and ε is −3.2 + 1.9i for the polarisation that absorbs most. The sphere's plasmon needs ε₁ near −3.5 and a small ε₂.", "From 4.93 eV to 5.38 eV, ε₁ is negative for one polarisation and positive for another. But to count as hyperbolic it has to be larger in size than ε₂ in both, and no such range is 0.05 eV wide. Within that stretch it comes nearest at 5.16 eV, where ε is −0.75 + 2.4i across c and 0.51 + 2.3i along c."]}, "run_times": {"this_property": ["r²SCAN single point with independent-particle optics (4 atoms, 384 k-points, 192-point k-mesh for the optics, 80 bands, k·p interpolation between the k-points): 19 s on 4 vCPUs (AMD EPYC)."]}}